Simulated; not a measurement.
{"formula": "Tl4GeS4", "space_group": "Cc", "property": "electronic permittivity and Born charges", "method": {"name": "HSE06 perturbation theory, with the ions held, on the structure from r²SCAN+rVV10", "program": "dft", "known_error": "In our tests of HSE06 on 19 crystals without moments, the electronic permittivity was typically 2% from the measured one, and at worst 35% too low."}, "notes": ["The indices and the reflectance, at normal incidence, hold well below the gap and above the vibrations, and the polarisability is by Clausius and Mossotti's relation. A single permittivity is a mean over directions, and the single index and the reflectance follow from the mean electronic permittivity. The principal indices are listed lowest first, and the birefringence is their spread.", "Tensors have x along a and y in the plane of a and b, and a Born tensor is that of the atom at its site's listed position, with a row for each direction of the field. An element's sites are numbered in the structure's order.", "The structure's stability wasn't tested in HSE06.", "The values leave out spin–orbit coupling.", "The remaining notes are on the crystal's structure and ground state.", "The gap in r²SCAN+rVV10 is typically 20 to 30% too narrow, by our tests.", "With spin–orbit coupling a gap in r²SCAN+rVV10 is usually too narrow, so it needn't be nearer the real one than the gap without."], "caution": "Some of these results are doubtful; see the notes after them.", "values": {"electronic_permittivity": 7.38, "refractive_index": 2.72, "principal_refractive_indices": [2.646, 2.721, 2.779], "birefringence": 0.133, "reflectance_below_the_gap": 0.213, "electronic_polarisability_Å3_per_formula_unit": 39.9, "electronic_permittivity_tensor": [[7.3, 0, 0.18], [0, 7.72, 0], [0.18, 0, 7.11]], "born_charges_e": [{"site": "Tl1", "mean": 2.07, "tensor": [[1.56, 0.1, -0.16], [0.06, 2.61, -0.27], [-0.02, -0.14, 2.04]]}, {"site": "Tl2", "mean": 2.02, "tensor": [[2.49, -0.27, -0.02], [-0.17, 1.56, -0.18], [-0.03, -0.13, 2.01]]}, {"site": "Tl3", "mean": 1.94, "tensor": [[2.41, 0.05, 0.3], [0.01, 1.86, -0.12], [0.24, -0.3, 1.56]]}, {"site": "Tl4", "mean": 2.12, "tensor": [[1.83, -0.14, 0], [-0.1, 2.51, 0.1], [-0.02, 0.16, 2.03]]}, {"site": "Ge", "mean": 2.82, "tensor": [[2.97, 0.1, 0.18], [-0.02, 2.74, -0.01], [0.01, -0.1, 2.74]]}, {"site": "S1", "mean": -2.79, "tensor": [[-2.92, 0.19, -0.16], [-0.12, -2.75, -0.17], [-0.23, 0.1, -2.71]]}, {"site": "S2", "mean": -2.75, "tensor": [[-2.99, -0.34, 0.05], [-0.57, -2.94, -0.7], [0.32, -0.7, -2.31]]}, {"site": "S3", "mean": -2.66, "tensor": [[-2.73, -0.1, 0.18], [-0.32, -2.62, -0.24], [0.08, -0.12, -2.63]]}, {"site": "S4", "mean": -2.77, "tensor": [[-2.6, -0.25, -0.37], [-0.54, -2.97, -0.26], [-0.37, -0.26, -2.73]]}]}, "structure": {"cell": {"a": 12.585, "b": 11.177, "c": 7.548, "beta": 112.21}, "sites": [["Tl", "4a", 0, 0.007, 0], ["Tl", "4a", 0.0919, 0.2939, 0.9849], ["Tl", "4a", 0.1627, 0.3714, 0.5048], ["Tl", "4a", 0.2978, 0.1136, 0.4102], ["Ge", "4a", 0.3719, 0.2121, 0.9559], ["S", "4a", 0.2009, 0.1444, 0.7662], ["S", "4a", 0.3459, 0.3602, 0.1311], ["S", "4a", 0.4582, 0.2812, 0.7704], ["S", "4a", 0.4701, 0.0606, 0.1367]], "relaxed_in": "r²SCAN+rVV10", "starting_structure": "a measured one from the Crystallography Open Database"}, "ground_state": {"method": "r²SCAN+rVV10", "program": "dft", "energy_above_hull_meV_per_atom": 0, "magnetic_order": "none"}, "notes_on_the_results": {"notes": ["Those differ slightly, which adds to the error of any difference between the runs, and can by itself fail a check.", "The field's first k-mesh was too coarse, so HSE06's response is from a finer one."]}, "run_times": {"this_property": ["HSE06 single point (18 atoms, 12 k-points): 45 s on 16 vCPUs (Intel Xeon).", "HSE06 DFPT permittivity and Born charges with their ground state (18 atoms, 12 k-points): 23 min on 32 vCPUs (Intel Xeon).", "r²SCAN DFPT permittivity and Born charges with their ground state (18 atoms, 12 k-points): 3.6 min on 16 vCPUs (Intel Xeon).", "r²SCAN DFPT permittivity and Born charges with their ground state (18 atoms, 36 k-points, further k-points of its own for the field's response): 29 s on 16 vCPUs (AMD EPYC).", "HSE06 DFPT permittivity and Born charges with their ground state (18 atoms, 36 k-points, further k-points of its own for the field's response): 7.3 min on 32 vCPUs (Intel Xeon).", "Together these used 18 vCPU-hours."]}}